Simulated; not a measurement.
{"material": "amorphous Y₀.₉B₀.₁O₁.₂₉N₀.₁₄ on 4H-SiC", "family": "amorphous insulators on GaN and silicon carbide", "design": {"channel": "4H-SiC", "host": "Y", "guest": "B", "share": 0.1, "nitrogen": 0.1}, "what": "one cell of amorphous Y₀.₉B₀.₁O₁.₂₉N₀.₁₄", "formula": "Y38B4N6O54", "method": "Quenched from the melt with the learned potential PET-MAD, which also gave the vibrations, and relaxed with its cell in r²SCAN (our DFT code). The gap with vibrations is from one snapshot, so its difference from the gap at rest is noisy. A gap is at Γ. It passes over one filled level for every 20 anions, and up to as many empty ones that are spread over fewer than ten atoms. The optical permittivity is from r²SCAN in VASP.", "check_against_measurements": {"summary": "Barriers for holes were compared with 18 photoemission values from three groups, mostly of simple oxides on GaN. A change of insulator within one group's values was 0.63 eV off, against 1.03 eV for predicting no change, but among the metal oxides alone it was hardly better than predicting no change. Barriers for electrons failed the same check (1.6 eV off, no better than no change), and oxynitrides, the interface's own dipole and the other properties are unchecked.", "properties": {"barrier for holes": {"bar": "missed, with an error in a change of 0.63 eV, where 0.5 was allowed and predicting no change gives 1.03", "least_change_taken_as_resolved": "0.65 eV"}}, "failed": {"barrier for electrons": "an error in a change of 1.63 eV, against a bar of 0.50 and 1.60 for predicting no change"}}, "known_limit": "Against 12 measured cases on GaN and SiC, ten of this method's conduction edges were within about 0.8 eV, as often high as low. MgO's was about 3 eV too low, and that of an oxide of Al and Ti 1.5 eV too high. So a change in the barrier for electrons between insulators was no better than predicting none.", "caveats": ["By our own rule, a cell is partly crystallised if its cations' strongest Bragg peak is over half a perfect crystal's. Glassy ones have 0.15 to 0.4 of it, and some lie between.", "The hybrid's gaps of these glasses can miss those of real films by about 2 eV either way. Silica's is 9.9 eV against a measured 8.9 (Afanas'ev and Stesmans, 2000), and MgO's barriers on GaN are 2.3 eV for holes and 0.1 for electrons, against a measured 1.2 and 2.8 (Supardan and colleagues, 2019)."], "quench_ps": 14.1, "partly_crystallised": false, "density_g_cm3": 4.559, "optical_permittivity_zz": 3.759, "gap_ev": {"r2scan": 2.978, "hse06": 3.836, "dielectric_dependent_pbe0": 4.687, "dielectric_dependent_pbe0_with_vibrations": 4.681}, "cations": {"B": {"anions_around": 2.75, "median_bond_angstrom": 1.386}, "Y": {"anions_around": 6.0, "median_bond_angstrom": 2.285}}, "largest_force_left_ev_angstrom": 0.039, "structure_from_learned_potential": {"lattice_angstrom": [[11.684, 0.0, 0.0], [0.0, 11.684, 0.0], [0.0, 0.0, 11.684]], "sites_fractional": [["O", 0.5005, 0.2656, 0.8721], ["Y", 0.6351, 0.1197, 0.4013], ["Y", 0.4295, 0.2901, 0.0482], ["O", 0.7703, 0.7831, 0.7558], ["Y", 0.28, 0.0276, 0.5328], ["O", 0.2599, 0.0287, 0.3321], ["O", 0.4579, 0.386, 0.6688], ["Y", 0.7503, 0.3728, 0.4862], ["O", 0.0337, 0.4729, 0.8935], ["O", 0.0498, 0.7982, 0.2699], ["Y", 0.1574, 0.8217, 0.9118], ["O", 0.8242, 0.776, 0.998], ["O", 0.1736, 0.8766, 0.5035], ["O", 0.5255, 0.9966, 0.2944], ["Y", 0.1242, 0.3577, 0.019], ["Y", 0.3437, 0.7904, 0.6956], ["O", 0.3377, 0.1167, 0.0943], ["N", 0.4177, 0.7114, 0.5382], ["Y", 0.5658, 0.5929, 0.5008], ["O", 0.2115, 0.4018, 0.6504], ["O", 0.2503, 0.3163, 0.3921], ["Y", 0.5205, 0.7508, 0.0139], ["O", 0.9611, 0.9717, 0.7254], ["Y", 0.9121, 0.2166, 0.3138], ["N", 0.729, 0.1754, 0.2307], ["O", 0.0348, 0.2455, 0.1619], ["O", 0.0033, 0.7115, 0.7891], ["O", 0.2525, 0.1332, 0.9064], ["O", 0.1898, 0.9028, 0.7433], ["O", 0.947, 0.0197, 0.2161], ["Y", 0.0137, 0.5511, 0.4644], ["Y", 0.0356, 0.8218, 0.6275], ["Y", 0.1834, 0.7001, 0.1781], ["N", 0.5048, 0.7779, 0.8054], ["O", 0.6799, 0.4859, 0.6199], ["O", 0.0573, 0.7257, 0.0407], ["O", 0.3316, 0.7941, 0.291], ["Y", 0.2571, 0.7104, 0.4437], ["O", 0.5894, 0.1603, 0.0729], ["Y", 0.1012, 0.2802, 0.5512], ["Y", 0.3723, 0.9452, 0.1829], ["O", 0.189, 0.528, 0.1012], ["O", 0.9091, 0.692, 0.5184], ["O", 0.2519, 0.9554, 0.0164], ["O", 0.7794, 0.0439, 0.9937], ["Y", 0.3269, 0.5583, 0.9678], ["B", 0.6669, 0.7421, 0.2378], ["O", 0.9364, 0.382, 0.4106], ["Y", 0.6504, 0.1445, 0.8839], ["Y", 0.1283, 0.5484, 0.7342], ["Y", 0.6276, 0.8728, 0.6749], ["O", 0.6898, 0.5028, 0.3771], ["Y", 0.845, 0.0649, 0.6058], ["Y", 0.9134, 0.3537, 0.7919], ["N", 0.223, 0.1628, 0.6461], ["Y", 0.6731, 0.9987, 0.1484], ["O", 0.5687, 0.279, 0.4613], ["O", 0.6773, 0.7238, 0.5623], ["Y", 0.6079, 0.4177, 0.7843], ["Y", 0.1002, 0.0917, 0.7807], ["O", 0.1656, 0.5812, 0.3388], ["N", 0.5151, 0.5672, 0.8781], ["O", 0.753, 0.8256, 0.2322], ["O", 0.2835, 0.3832, 0.9179], ["Y", 0.1975, 0.1897, 0.2632], ["Y", 0.9477, 0.1159, 0.047], ["O", 0.1366, 0.6543, 0.5797], ["O", 0.9705, 0.2087, 0.669], ["B", 0.5128, 0.6647, 0.8206], ["O", 0.7401, 0.2808, 0.81], ["Y", 0.9175, 0.6279, 0.9304], ["Y", 0.5021, 0.8622, 0.4315], ["Y", 0.8453, 0.9096, 0.8632], ["B", 0.279, 0.0695, 0.0006], ["Y", 0.5767, 0.5024, 0.2314], ["Y", 0.8088, 0.6234, 0.6712], ["O", 0.7985, 0.5171, 0.8321], ["O", 0.0088, 0.9564, 0.9694], ["O", 0.4313, 0.9441, 0.5955], ["Y", 0.7872, 0.8162, 0.4369], ["Y", 0.9368, 0.8456, 0.1272], ["O", 0.6332, 0.6728, 0.1495], ["O", 0.9311, 0.9313, 0.4934], ["Y", 0.0639, 0.9579, 0.3635], ["O", 0.2522, 0.6676, 0.823], ["N", 0.6749, 0.9568, 0.5019], ["O", 0.3379, 0.7328, 0.0511], ["O", 0.7996, 0.1872, 0.4696], ["B", 0.648, 0.228, 0.156], ["O", 0.714, 0.0213, 0.7558], ["O", 0.6141, 0.7304, 0.3425], ["O", 0.4265, 0.4813, 0.118], ["O", 0.4403, 0.4931, 0.3737], ["Y", 0.4057, 0.3536, 0.4978], ["O", 0.5288, 0.9167, 0.0701], ["O", 0.014, 0.228, 0.9102], ["Y", 0.2869, 0.4588, 0.2554], ["Y", 0.3271, 0.2863, 0.7653], ["O", 0.2656, 0.3138, 0.1471], ["O", 0.0642, 0.1506, 0.4039], ["O", 0.9634, 0.4752, 0.6389], ["O", 0.6071, 0.3383, 0.1537]]}, "structure_after_r2scan": {"lattice_angstrom": [[11.471, -0.107, 0.196], [-0.107, 11.932, 0.154], [0.196, 0.154, 11.634]], "sites_fractional": [["O", 0.502, 0.2644, 0.8755], ["Y", 0.6273, 0.1219, 0.4092], ["Y", 0.4304, 0.295, 0.0523], ["O", 0.8065, 0.8162, 0.7089], ["Y", 0.2716, 0.0091, 0.5667], ["O", 0.2544, 0.032, 0.3347], ["O", 0.4678, 0.3881, 0.6706], ["Y", 0.7352, 0.3719, 0.4872], ["O", 0.0384, 0.4686, 0.8914], ["O", 0.0457, 0.8001, 0.2613], ["Y", 0.182, 0.8284, 0.9146], ["O", 0.8291, 0.7736, 0.9796], ["O", 0.1666, 0.8709, 0.4989], ["O", 0.5226, 0.0004, 0.3], ["Y", 0.1236, 0.3576, 0.0239], ["Y", 0.3565, 0.7764, 0.6957], ["O", 0.3346, 0.1245, 0.0966], ["N", 0.41, 0.7095, 0.5306], ["Y", 0.5617, 0.5924, 0.5034], ["O", 0.2299, 0.3988, 0.6454], ["O", 0.2356, 0.3239, 0.3974], ["Y", 0.5169, 0.756, 0.0196], ["O", 0.9797, 0.9723, 0.7192], ["Y", 0.9052, 0.2237, 0.3192], ["N", 0.7265, 0.178, 0.2351], ["O", 0.0334, 0.2414, 0.166], ["O", 0.9897, 0.6836, 0.7694], ["O", 0.2543, 0.134, 0.9078], ["O", 0.2122, 0.9013, 0.7355], ["O", 0.9417, 0.0108, 0.211], ["Y", 0.0077, 0.5437, 0.4606], ["Y", 0.0226, 0.8123, 0.6247], ["Y", 0.1795, 0.6997, 0.1725], ["N", 0.5205, 0.7774, 0.8104], ["O", 0.6867, 0.4901, 0.6205], ["O", 0.061, 0.7314, 0.0295], ["O", 0.3245, 0.7951, 0.2755], ["Y", 0.2496, 0.7141, 0.4373], ["O", 0.5899, 0.1621, 0.0777], ["Y", 0.1029, 0.2811, 0.5576], ["Y", 0.3705, 0.9579, 0.1918], ["O", 0.1816, 0.5269, 0.0998], ["O", 0.9011, 0.6798, 0.5141], ["O", 0.2584, 0.9607, 0.0226], ["O", 0.7803, 0.0406, 0.9951], ["Y", 0.3251, 0.5576, 0.9626], ["B", 0.666, 0.7421, 0.238], ["O", 0.9191, 0.3864, 0.4006], ["Y", 0.6506, 0.1438, 0.8877], ["Y", 0.1337, 0.542, 0.724], ["Y", 0.6328, 0.8858, 0.6709], ["O", 0.682, 0.5043, 0.3775], ["Y", 0.8576, 0.0614, 0.5988], ["Y", 0.9177, 0.3508, 0.7931], ["N", 0.2284, 0.1649, 0.6499], ["Y", 0.6739, 0.0021, 0.1582], ["O", 0.5562, 0.278, 0.4636], ["O", 0.6639, 0.7259, 0.57], ["Y", 0.6128, 0.4188, 0.7889], ["Y", 0.0965, 0.0972, 0.7902], ["O", 0.1596, 0.5841, 0.3342], ["N", 0.5205, 0.5667, 0.8798], ["O", 0.7539, 0.8247, 0.2263], ["O", 0.2893, 0.3816, 0.9225], ["Y", 0.1936, 0.1937, 0.2746], ["Y", 0.9475, 0.1147, 0.052], ["O", 0.1288, 0.6475, 0.5717], ["O", 0.9706, 0.2027, 0.6785], ["B", 0.5269, 0.6656, 0.8266], ["O", 0.742, 0.2836, 0.8199], ["Y", 0.9265, 0.6205, 0.93], ["Y", 0.5052, 0.861, 0.4343], ["Y", 0.8501, 0.9153, 0.8572], ["B", 0.2809, 0.0744, 0.0043], ["Y", 0.5738, 0.5008, 0.2319], ["Y", 0.8028, 0.6341, 0.6772], ["O", 0.8, 0.5178, 0.8327], ["O", 0.0144, 0.965, 0.9604], ["O", 0.4394, 0.9358, 0.5998], ["Y", 0.7873, 0.812, 0.4368], ["Y", 0.9351, 0.8459, 0.1178], ["O", 0.6296, 0.6742, 0.1528], ["O", 0.9307, 0.923, 0.4904], ["Y", 0.065, 0.9562, 0.3576], ["O", 0.2498, 0.6631, 0.8174], ["N", 0.6774, 0.9553, 0.4929], ["O", 0.3264, 0.7347, 0.031], ["O", 0.7903, 0.1899, 0.479], ["B", 0.6445, 0.2284, 0.161], ["O", 0.7192, 0.0284, 0.7551], ["O", 0.6149, 0.7306, 0.3466], ["O", 0.4242, 0.49, 0.1177], ["O", 0.4334, 0.4926, 0.3748], ["Y", 0.3912, 0.3573, 0.507], ["O", 0.531, 0.9165, 0.0779], ["O", 0.0167, 0.2311, 0.9144], ["Y", 0.281, 0.4619, 0.2571], ["Y", 0.3335, 0.2848, 0.7713], ["O", 0.2647, 0.3175, 0.1543], ["O", 0.0498, 0.148, 0.4116], ["O", 0.9871, 0.4472, 0.6306], ["O", 0.5994, 0.3357, 0.1604]]}, "run_times": ["r²SCAN and HSE06 on the channel's crystal in our DFT code (8 atoms): 8 s on 16 vCPUs (Intel Xeon).", "melt, quench and vibrations of the glass with PET-MAD, 6 runs (102 atoms): 840 to 2,769 s each on 4 vCPUs (AMD EPYC, Intel Xeon).", "r²SCAN relaxation of the glass in our DFT code, 6 runs (102 atoms): 147 to 374 s each on 16 vCPUs (AMD EPYC, Intel Xeon).", "levels of the glass in our DFT code, once with HSE06 and twice with dielectric-dependent PBE0, 6 runs (102 atoms): 163 to 333 s each on 16 vCPUs (AMD EPYC, Intel Xeon).", "melt and quench of the insulator on the channel with PET-MAD, 10 runs (274 atoms): 671 to 1,818 s each on 16 vCPUs (AMD EPYC, Intel Xeon).", "r²SCAN relaxation of the stack in our DFT code, 10 runs (370 atoms): 213 to 967 s each on 16 vCPUs (AMD EPYC, Intel Xeon)."]}